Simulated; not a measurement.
{"formula": "Ca3Ag8Ga3", "space_group": "Immm", "property": "relaxed structure and formation energy", "method": {"name": "r²SCAN", "program": "dft", "known_error": "On alloys and other crystals with few anions or none in our tests, it missed measured formation enthalpies by 0.05 eV per atom and volumes by 1.5% on average. Its competing phases and elements may have used any of our builds. Put on one zero, their energies agreed within 0.13 meV per atom in nine of ten, but about one magnetic run in fifty ended in another state."}, "notes": ["The hull is built from a list of measured and predicted phases of these elements, in the same method. Most of those were relaxed by a learned potential and then loosely by DFT, which in a few left the potential's cell as it was.", "In our tests the cohesive energies of 22 transition metals missed by 0.4 eV per atom on average, and a compound carries its elements' errors in proportion.", "The states at the Fermi level are averaged over about 0.1 eV.", "A label such as Ca1 counts that element's sites, in the structure's order.", "The formation energy is relative to fcc Ca, fcc Ag and α-Ga.", "Our list of phases has no other structure of this formula, so none was compared."], "values": {"formation_energy_eV_per_atom": -0.213, "energy_above_hull_meV_per_atom": 85, "cohesive_energy_eV_per_atom": 2.91, "band_gap_eV": 0.0, "states_at_fermi_level_per_eV_per_atom": 0.45, "unenhanced_sommerfeld_coefficient_mJ_per_K2_per_mol_of_atoms": 1.07, "density_g_per_cm3": 6.79, "volume_Å3_per_atom": 20.84, "magnetic_order": "none", "dimensions_of_bonding": 3, "is_polar": false, "nearest_neighbours_Å": {"Ag–Ga": 2.63, "Ca–Ag": 3.2}, "neighbours": {"Ca1": "12 Ag (4 at 3.26 and 8 at 3.45 Å), 4 Ga at 3.65 Å and 2 Ca at 4.00 Å", "Ca2": "12 Ag at 3.20 to 3.69 Å, 4 Ga (2 at 3.28 and 2 at 3.44 Å) and 1 Ca at 4.00 Å", "Ag1": "3 Ga (1 at 2.63 and 2 at 2.79 Å), 3 Ag (2 at 2.75 and 1 at 2.83 Å) and 4 Ca (2 at 3.21, 1 at 3.26 and 1 at 3.69 Å) [1 more Ag at 3.27 Å]", "Ag2": "1 Ga at 2.67 Å, 4 Ag (1 at 2.74, 2 at 2.75 and 1 at 2.83 Å) and 5 Ca (2 at 3.20, 2 at 3.45 and 1 at 3.53 Å)", "Ga1": "4 Ag at 2.63 Å, 4 Ga at 3.03 Å and 4 Ca at 3.44 Å", "Ga2": "6 Ag (2 at 2.67 and 4 at 2.79 Å), 2 Ga at 3.03 Å and 4 Ca (2 at 3.28 and 2 at 3.65 Å)"}, "lowest_mixture_of_other_formulas": [{"formula": "Ca2Ag7", "space_group": "Cmcm", "share_of_atoms": 0.482, "formation_energy_eV_per_atom": -0.218, "structure_is_from": "the Materials Project"}, {"formula": "CaGa2", "space_group": "P6_3/mmc", "share_of_atoms": 0.321, "formation_energy_eV_per_atom": -0.601, "structure_is_from": "the Materials Project"}, {"formula": "Ag", "share_of_atoms": 0.196}], "energy_above_that_mixture_meV_per_atom": 85}, "structure": {"cell": {"a": 4.535, "b": 9.759, "c": 13.183}, "sites": [["Ca", "2a", 0, 0, 0], ["Ca", "4i", 0, 0, 0.3035], ["Ag", "8l", 0, 0.2893, 0.1239], ["Ag", "8l", 0, 0.3595, 0.3323], ["Ga", "2d", 0.5, 0, 0.5], ["Ga", "4h", 0, 0.2065, 0.5]], "relaxed_in": "r²SCAN", "before_relaxation": {"source": "a calculated one from the Alexandria database", "space_group": "Immm", "cell": {"a": 4.634, "b": 9.873, "c": 13.137}, "sites": [["Ca", "2a", 0, 0, 0], ["Ca", "4i", 0, 0, 0.2974], ["Ag", "8l", 0, 0.29, 0.127], ["Ag", "8l", 0, 0.3602, 0.3405], ["Ga", "2d", 0.5, 0, 0.5], ["Ga", "4h", 0, 0.1828, 0.5]]}}, "notes_on_the_results": {"notes": ["DFT reaches this structure both by itself and after a learned potential has taken the relaxation's first steps. No distortion of lower symmetry was looked for, except any that an order of spins or orbitals brings, so the crystal may be unstable against one.", "No lower state came from starting with parallel spins."]}, "run_times": {"relaxation_and_ground_state": ["The learned potential PET-MAD, first guess at the structure, which DFT may not use (14 atoms): 13 s on 4 vCPUs (AMD EPYC).", "r²SCAN single point, 3 runs (14 atoms): from 19 s (135 k-points, light settings) to 26 s (45 k-points, spin-polarised) on 4 vCPUs (Intel Xeon), summing to 71 s.", "r²SCAN single point, 3 runs (14 atoms): from 9 s to 14 s (both of those: 135 k-points, spin-polarised, light settings) on 16 vCPUs, summing to 32 s.", "r²SCAN relaxation, 2 runs (14 atoms): 14 s (135 k-points, 6 steps) and 14 s (324 k-points, 5 steps) on 16 vCPUs (AMD EPYC).", "r²SCAN relaxation (14 atoms, 48 k-points, 5 steps): 10 s on 4 vCPUs (AMD EPYC).", "r²SCAN single point with band energies (14 atoms, 160 k-points, bands at 148 k-points): 19 s on 16 vCPUs (AMD EPYC).", "Together these used 27 vCPU-minutes."]}}